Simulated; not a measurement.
{"formula": "LaRhHg", "space_group": "Cmcm", "property": "Bader charges", "method": {"name": "r²SCAN, with Bader's analysis of the density", "program": "our DFT code", "known_error": "In our tests on over 100 crystals, our DFT code's and VASP's mean charges of an element differed by 0.01 e in the median, and by about 0.3 e at most, in perchlorates, where our DFT code's match a calculation with all the electrons."}, "notes": ["A Bader charge is not an oxidation state: in a salt it's usually smaller, and in an alloy it also counts how the atoms share the space.", "Our own script averages the atoms' charges, and gives any maximum of the density on a bond between two like atoms of a non-metal or metalloid to those atoms.", "Electrons between the atoms, as in an electride, count as an atom's unless the density has a maximum there.", "The values leave out spin–orbit coupling."], "caution": "The crystal's structure or ground state is in some doubt; see the notes after the results.", "structure": {"cell": {"a": 3.958, "b": 17.793, "c": 4.012}, "sites": [["La", "4c", 0, 0.0964, 0.25], ["Rh", "4c", 0, 0.4457, 0.25], ["Hg", "4c", 0, 0.29, 0.25]], "relaxed_in": "r²SCAN", "starting_structure": "a calculated one from the Alexandria database"}, "values": {"mean_charges_e": {"La": 1.44, "Rh": -1.01, "Hg": -0.42}, "mean_basin_volumes_Å3": {"La": 21.5, "Rh": 22.1, "Hg": 27.1}}, "ground_state": {"method": "r²SCAN", "program": "our DFT code", "energy_above_hull_meV_per_atom": 0, "magnetic_order": "none"}, "notes_on_the_results": {"notes": ["The remaining notes are on the crystal's structure and ground state.", "Learned potentials relaxed some other structures of this formula and put them higher, and DFT didn't calculate them, so one may still be lower."]}, "run_times": {"this_property": ["Our DFT code, r²SCAN single point with Bader charges (6 atoms, 630 k-points): 42 s on 4 vCPUs (Intel Xeon)."]}}